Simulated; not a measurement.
{"subject": "Diffusion of one In adatom on Zr(0001)", "series": ["Adatoms on Zr(0001), in which the adatom changes", "In adatoms on metals' close-packed faces, in which the substrate's metal changes"], "substrate": "The cell has Zr₆₄ and one adatom, in 12.74 × 12.74 Å at 60°, and is 22.8 Å high. It was cut from the hcp crystal (a = 3.185 Å in PBEsol, and r²SCAN+rVV10's c/a of 1.589), with close-packed rows along x, and its lowest 32 atoms are held. The clean slab was relaxed in each semilocal method, also from one random shake, which found nothing lower by over 0.02 eV. No other reconstruction was tried, whatever the real face does.", "method": {"PBEsol": "Plane-wave PAW in the DFT code, with a cutoff of 420 eV (the middle of a smooth one), 3 × 3 k-points centred on Γ, Gaussian smearing of 0.15 eV extrapolated to zero, and a dipole correction. Sites and saddles were run without spin, unless a test of each found a lower magnetic state. Each site and saddle is converged to 0.03 eV/Å on DFT's own forces, and each saddle's DFT curvature along its path is negative or nearly zero, unless a doubt says otherwise. Forces had an SCF tolerance of 1e-6 eV an atom, which is looser than the default. Each energy had the default, and the program's search for lower electronic states. In a magnetic slab that search keeps the order of the slab's moments.", "r²SCAN+rVV10": "Converged in the same way at its own lattice constant (+1.5%), with a cutoff of 450 eV. PBEsol's points didn't give its barriers, so it had a search of its own, from those paths.", "RPBE": "Converged in the same way at its own lattice constant (+2.4%), with a cutoff of 420 eV. Its points began at PBEsol's, and it had no search of its own for other sites or paths.", "search": "The learned potential PET-MAD-S v1.6.0 and then PET-OMAD-S v1.0.0, corrected to this case's 15 PBEsol points, proposed the structures. From 6 unlike places it found 3 sites and traced 2 paths between sites, and 6 exchanges with one surface atom, of which DFT followed the lowest if it came within about 0.6 eV of the hops. Every energy here is DFT's, but which sites a saddle joins, and the stability of each point in other directions, rest on that corrected potential. An exchange that DFT didn't follow can still end far below the adatom's lowest site.", "left_out": "The energies have no zero-point or thermal part, and no spin–orbit coupling. The cell is neutral, and the surface has no defects but those named."}, "known_errors": ["Against 87 measured barriers on flat faces, mostly of metals, r²SCAN+rVV10's median error is 26% (0.08 eV), more often too high than too low, which misses our mark of 20%. Between cases that share an adatom or a substrate and differ by over 0.1 eV, it has the right order in 169 of 186 pairs, with a mean error of 47% of the mean difference. The measurements have errors too, and those of different laboratories sometimes differ severalfold. On the 67 that all three have, the median errors are 25% in r²SCAN+rVV10, 26% in PBEsol and 19% in RPBE.", "Against 26 measured adsorption energies of metal atoms, nearly all on metals, r²SCAN+rVV10's median error is 26% (0.53 eV; always guessing the measured median gives 15%), and it binds too strongly in 21. That misses our mark of 10%.", "A harder search from other starts, begun on another potential, was made for 24 random cases of this sort. It changed none of 31 barriers by over 0.03 eV, and 2 more had a value in only one of the searches. Rearranged structures are only met by chance, and it met one over 0.1 eV below the usual search's lowest in 1 of those cases. In one its lowest site was 1.6 eV (20%) higher.", "In 15 random cases on flat metals, two more layers with a finer k-mesh and more vacuum changed barriers by a mean of 0.01 eV (2% of their mean size) and at most 0.03 eV, and adsorption energies by a mean of 0.04 eV (1% or less of their mean size) and at most 0.14 eV. In 1 case the larger cell gave no barrier. In one more the two cells' lowest sites were unlike structures, 2.8 eV apart.", "In 11 random cases on flat metals, a wider cell changed barriers by a mean of 0.01 eV (3% of their mean size) and at most 0.07 eV, and adsorption energies by a mean of 0.04 eV (1% of their mean size) and at most 0.11 eV. In one more the two cells' lowest sites were unlike structures, 1.1 eV apart."], "meanings": "An adsorption energy is from the clean slab and the free atom, and is negative where the atom binds. A barrier for hopping is the highest saddle on the lowest route that was found from the adatom's lowest site to a copy of it, less that site's energy. A structure counts as rearranged, and not as a site, if an atom of the slab has left its place, or if the adatom lies over 2 Å below where it would touch the slab from above (by covalent radii).", "doubts": ["Some of these results are doubtful; see the notes after them."], "energies_eV": {"barrier for hopping, in the easiest direction": {"PBEsol": 0.082, "r²SCAN+rVV10": 0.11, "RPBE": 0.087}, "adsorption energy": {"PBEsol": -3.203, "r²SCAN+rVV10": -3.195, "RPBE": -2.46}}, "agreement_between_methods": ["The barrier for hopping spans 0.028 eV among these 3 methods, or 30% of their mean size.", "The adsorption energy spans 0.743 eV among these 3 methods, or 25% of their mean size.", "They agree on the sign of each energy that more than one of them gives."], "rates_per_second": {"about": "At 25, 100, 250 and 400 °C, for crossing one copy of that saddle from the site that its barrier counts from, by transition-state theory with no tunnelling or recrossing. Every method takes PBEsol's prefactors, which treat the adatom alone, on a held slab, as a quantum harmonic oscillator. The prefactors haven't been checked against measurements, and an error of 0.1 eV in a barrier changes a rate 49-fold at 25 °C and 5.6-fold at 400 °C.", "hopping, in the easiest direction": {"prefactor": "1.7e12, 1.7e12, 1.7e12, 1.7e12 (from vibrations of 1.5, 1.5 and 3.1 THz at the site, and 1.2 and 3.3 THz across the saddle)", "note": "The barrier is under 3 kT from 100 °C in PBEsol and RPBE, and from 250 °C in r²SCAN+rVV10. The motion is then no longer by separate hops, and the rate is only a scale.", "PBEsol": "7.0e10, 1.3e11, 2.8e11, 4.2e11", "r²SCAN+rVV10": "2.4e10, 5.6e10, 1.5e11, 2.6e11", "RPBE": "5.8e10, 1.1e11, 2.5e11, 3.8e11", "fastest_over_slowest": "3, 2.4, 1.9, 1.6"}}, "routes_in_PBEsol": {"barrier for hopping, in the easiest direction": "Routes of this height span the whole plane. On the corrected potential one of them has 2 moves, of 1.5 and 1.7 Å, and advances by (1.6, 2.8) Å."}, "sites_and_saddles_in_PBEsol": {"lowest site": {"place": "an hcp hollow (above an atom of the second layer)", "nearest_neighbours_A": "1 Zr at 2.98, 2 Zr at 2.99", "height_over_the_clean_slab's_outermost_atom_A": 2.31, "most_displaced_atom_of_the_slab": "Zr, by 0.12 Å", "adatom's_Hirshfeld_moment_muB": 0.0, "change_in_the_work_function_eV": -0.04, "atoms_around_the_adatom_A": "In 0.00 0.00 0.00; Zr 1.56 -0.90 -2.37; Zr -1.60 -0.90 -2.36; Zr -0.02 1.83 -2.36; Zr -0.02 -3.66 -2.21; Zr 3.16 1.85 -2.21; Zr -3.21 1.85 -2.21"}, "saddle of the hop": {"energy_over_the_lowest_site_eV": 0.082, "place": "0.5 Å from an fcc hollow (above no atom of the second layer)", "nearest_neighbours_A": "1 Zr at 2.84, 1 Zr at 3.10, 1 Zr at 3.11", "height_over_the_clean_slab's_outermost_atom_A": 2.26, "most_displaced_atom_of_the_slab": "Zr, by 0.26 Å", "adatom's_Hirshfeld_moment_muB": 0.0, "change_in_the_work_function_eV": -0.06, "adatom's_rough_share_of_the_motion_along_the_path": 0.82, "atoms_around_the_adatom_A": "In 0.00 0.00 0.00; Zr 0.01 -1.31 -2.53; Zr -1.59 1.44 -2.24; Zr 1.60 1.44 -2.24; Zr -3.10 -1.23 -2.14; Zr 3.11 -1.23 -2.14"}}, "in_the_other_searches": {"r²SCAN+rVV10": {"lowest site": {"place": "an hcp hollow (above an atom of the second layer)", "nearest_neighbours_A": "3 Zr at 2.99", "size_of_the_adatom's_moment_muB": 0.22}, "saddle of the easiest hop": {"place": "0.8 Å from the site atop an atom", "nearest_neighbours_A": "1 Zr at 2.76", "size_of_the_adatom's_moment_muB": 0.05}}}, "clean_surface": {"work_function_eV": {"PBEsol": 4.28, "r²SCAN+rVV10": 4.06, "RPBE": 4.03}, "top_layer's_d_band_centre_from_the_Fermi_level_eV": {"PBEsol": {"Zr": 1.35}}, "largest_Hirshfeld_moment_of_an_atom_muB": {"PBEsol": 0.0, "r²SCAN+rVV10": 1.06, "RPBE": 0.62}}, "free_atom": {"moment_muB": {"PBEsol": 1.0, "r²SCAN+rVV10": 1.0, "RPBE": 1.0}}, "notes_on_the_results": {"doubts": ["For the lowest site, saddle of the hop and clean slab, the program warned in RPBE that it couldn't confirm the electronic state as the lowest.", "The clean slab is magnetic in r²SCAN+rVV10 (up to 1.06 μB on an atom) and RPBE (up to 0.62 μB on an atom), but not in PBEsol. That magnetism may be an error of the functional, which its values then carry."]}, "run_times": ["r²SCAN+rVV10 relaxation of a bulk metal in the DFT code (2 atoms): 15 s on 8 vCPUs (AMD EPYC).", "r²SCAN+rVV10 relaxation of a clean slab (64 atoms): 4,417 s on 16 vCPUs (AMD EPYC).", "PBEsol relaxation of a bulk metal in the DFT code (2 atoms): 10 s on 8 vCPUs (AMD EPYC).", "PBEsol relaxation of a clean slab, 2 runs (64 atoms): 70 to 541 s each on 16 vCPUs (AMD EPYC).", "search for sites and paths on the learned potential PET-MAD-S v1.6.0 (65 atoms): 263 s on 8 vCPUs (Intel Xeon).", "PBEsol single points that steer the search in the DFT code, 3 runs (65 atoms): 10 to 26 s each on one H100.", "search for sites and paths on the learned potential PET-OMAD-S v1.0.0, corrected to the DFT points so far, 6 runs (65 atoms): 60 to 392 s each on 8 vCPUs (AMD EPYC, Intel Xeon).", "PBEsol points that settle a minimum, and its search for lower states, in the DFT code, 2 runs (65 atoms): 35 to 37 s each on one H100.", "PBEsol points that settle a saddle, and its search for lower states, in the DFT code (65 atoms): 37 s on one H100.", "PBEsol single point of a clean slab, with the search for lower states, in the DFT code (64 atoms): 431 s on 16 vCPUs (AMD EPYC).", "PBEsol states of a free atom in the DFT code (1 atoms): 49 s on 8 vCPUs (AMD EPYC).", "PBEsol single points for the adatom's vibrations in the DFT code, 2 runs (65 atoms): 19 to 20 s each on one H100.", "r²SCAN+rVV10 single point of a clean slab, with the search for lower states, in the DFT code (64 atoms): 990 s on 16 vCPUs (AMD EPYC).", "r²SCAN+rVV10 states of a free atom in the DFT code (1 atoms): 169 s on 8 vCPUs (AMD EPYC).", "r²SCAN+rVV10 points that settle a minimum, and its search for lower states, in the DFT code, 2 runs (65 atoms): 72 to 103 s each on one H100.", "r²SCAN+rVV10 points that settle a saddle, and its search for lower states, in the DFT code, 2 runs (65 atoms): 87 to 113 s each on one H100.", "r²SCAN+rVV10 single points that steer the search in the DFT code (65 atoms): 20 s on one H100.", "RPBE relaxation of a bulk metal in the DFT code (2 atoms): 9 s on 8 vCPUs (AMD EPYC).", "RPBE relaxation of a clean slab, 2 runs (64 atoms): 153 to 916 s each on 16 vCPUs (Intel Xeon).", "RPBE single point of a clean slab, with the search for lower states, in the DFT code (64 atoms): 1,692 s on 16 vCPUs (Intel Xeon).", "RPBE states of a free atom in the DFT code (1 atoms): 86 s on 8 vCPUs (AMD EPYC).", "RPBE points that settle a minimum, and its search for lower states, in the DFT code, 2 runs (65 atoms): 40 to 57 s each on one H100.", "RPBE points that settle a saddle, and its search for lower states, in the DFT code (65 atoms): 69 s on one H100."]}